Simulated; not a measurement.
{"formula": "Tl3Pb4", "space_group": "I4/mmm", "property": "plasma frequency and Fermi velocity", "method": {"name": "r²SCAN", "program": "The DFT code and BoltzTraP2 26.3.1", "known_error": "In our tests on 28 metals, its plasma frequencies missed the measured ones by 13% in the median and were mostly too high, most of all in the magnets Fe and FeSn, at 1.7 and 2.6 times the measured."}, "notes": ["BoltzTraP2 interpolated the bands from 1596 irreducible k-points. The sums over the Fermi surface are at 300 K, without spin–orbit coupling. The plasma frequency is Drude's, unscreened. All electrons are taken to have one mean free path λ, which isn't calculated. Correlations that make electrons heavier are left out."], "values": {"plasma_frequency_eV": 6.75, "rms_fermi_velocity_1e5_m_per_s": 11.0, "resistivity_times_mean_free_path_1e-16_ohm_m2": 12.5, "lowest_plasma_frequency_eV": 5.96, "highest_plasma_frequency_eV": 7.11, "resistivity_times_mean_free_path_along_best_axis_1e-16_ohm_m2": 11.1, "resistivity_times_mean_free_path_along_worst_axis_1e-16_ohm_m2": 17.0}, "structure": {"cell": {"a": 3.618, "c": 33.073}, "sites": [["Tl", "2a", 0, 0, 0], ["Tl", "4e", 0, 0, 0.2864], ["Pb", "4e", 0, 0, 0.1417], ["Pb", "4e", 0, 0, 0.4264]], "relaxed_in": "r²SCAN", "starting_structure": "a calculated one from the Alexandria database"}, "ground_state": {"method": "r²SCAN", "program": "dft", "energy_above_hull_meV_per_atom": 6, "magnetic_order": "none"}, "notes_on_the_results": {"notes": ["The plasma frequency is 7.11 eV in the ab plane and 5.96 along c, with a root mean square of 6.75. On their own k-mesh, these sums have 0.45 states per eV and atom at the Fermi level.", "The resistivity times λ is 11.1 × 10⁻¹⁶ Ω m² in the ab plane and 17.0 along c, with a harmonic mean of 12.5."]}, "run_times": {"this_property": ["r²SCAN single point with band energies, 2 runs (7 atoms, 256 k-points): 9 s (bands at 45 k-points) and 14 s (bands at 114 k-points) on 4 vCPUs (Intel Xeon).", "r²SCAN single point with band energies, 7 runs (7 atoms, 256 k-points): from 9 s (bands at 245 k-points) to 68 s (bands at 1,596 k-points) on 16 vCPUs (Intel Xeon), summing to 3.3 min.", "BoltzTraP2, band interpolation and Boltzmann transport, 5 runs (7 atoms, 10 bands): from 13 s (45 irreducible k-points) to 33 s (1,596 irreducible k-points) on 4 vCPUs (AMD EPYC), summing to 1.7 min.", "Together these used 61 vCPU-minutes."]}}